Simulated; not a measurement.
{"formula": "Y2Cu5Ga5", "space_group": "Pmmm", "property": "Bader charges", "method": {"name": "r²SCAN, with Bader's analysis of the density", "program": "our DFT code", "known_error": "In our tests on over 100 crystals, our DFT code's and VASP's mean charges of an element differed by 0.01 e in the median, and by about 0.3 e at most, in perchlorates, where our DFT code's match a calculation with all the electrons."}, "notes": ["Sites are numbered by element in the order of the structure's list, and are given only where an element's atoms differ by 0.05 e or more.", "A Bader charge is not an oxidation state: in a salt it's usually smaller, and in an alloy it also counts how the atoms share the space.", "Our own script averages the atoms' charges, and gives any maximum of the density on a bond between two like atoms of a non-metal or metalloid to those atoms.", "Electrons between the atoms, as in an electride, count as an atom's unless the density has a maximum there."], "structure": {"cell": {"a": 3.958, "b": 5.221, "c": 9.294}, "sites": [["Y", "1a", 0, 0, 0], ["Y", "1g", 0, 0.5, 0.5], ["Cu", "1d", 0.5, 0, 0.5], ["Cu", "4v", 0.5, 0.2463, 0.2515], ["Ga", "1f", 0.5, 0.5, 0], ["Ga", "2q", 0, 0, 0.3335], ["Ga", "2r", 0, 0.5, 0.1855]], "relaxed_in": "r²SCAN", "starting_structure": "a calculated one from the Alexandria database"}, "values": {"mean_charges_e": {"Y": 1.66, "Cu": -0.44, "Ga": -0.22}, "charges_of_unlike_sites_e": {"Ga1": -0.4, "Ga2": -0.13, "Ga3": -0.23}, "mean_basin_volumes_Å3": {"Y": 16.2, "Cu": 15.6, "Ga": 16.3}}, "ground_state": {"method": "r²SCAN", "program": "our DFT code", "energy_above_hull_meV_per_atom": 83, "magnetic_order": "none"}, "run_times": {"this_property": ["Our DFT code, r²SCAN single point with Bader charges (12 atoms, 448 k-points): 86 s on 4 vCPUs (Intel Xeon)."]}}